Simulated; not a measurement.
{"formula": "Rb5Tl3O", "space_group": "Cmcm", "property": "refractive index and optical absorption", "method": {"name": "r²SCAN with spin–orbit coupling, by independent particles, with the shift that would give HSE06's gap without the coupling, and without excitons, local fields or phonons", "program": "dft", "known_error": "In our tests it missed 15 measured gaps of compounds of Tl, Pb or Bi by 0.4 eV on average, mostly too low, and eight refractive indices were 4% too high."}, "notes": ["Each transition is smeared by 0.1 eV, which limits how well an onset is placed."], "caution": "The crystal's structure or ground state is in some doubt; see the notes after the results.", "structure": {"cell": {"a": 8.717, "b": 34.181, "c": 9.144}, "sites": [["Rb", "8f", 0, 0.0514, 0.0351], ["Rb", "8f", 0, 0.1797, 0.0371], ["Rb", "8g", 0.1994, 0.4932, 0.25], ["Rb", "8g", 0.223, 0.7658, 0.25], ["Rb", "8g", 0.2401, 0.3717, 0.25], ["Tl", "8f", 0, 0.3177, 0.564], ["Tl", "8f", 0, 0.4215, 0.5468], ["Tl", "8g", 0.204, 0.626, 0.25], ["O", "4c", 0, 0.8241, 0.25], ["O", "4c", 0, 0.9902, 0.25]], "relaxed_in": "r²SCAN", "starting_structure": "a measured one from the Crystallography Open Database"}, "values": {"refractive_index_at_long_wavelengths": 3.66, "electronic_permittivity": 13.4, "refractive_index_at_589_nm": 2.51, "refractive_index_at_589_nm_by_polarisation": {"along a": 2.82, "along b": 2.38, "along c": 2.52}, "birefringence_at_long_wavelengths": 0.928, "birefringence_at_589_nm": 0.439, "abbe_number": null, "onset_of_direct_absorption_at_1_per_μm_eV": 0.63, "onset_above_band_gap_eV": 0.26, "onset_of_direct_absorption_at_10_per_μm_eV": 0.94, "direct_absorption_at_589_nm_per_μm": 53, "efficiency_of_an_ideal_solar_cell_0.5_μm_thick_by_direct_absorption_percent": 7.8}, "ground_state": {"method": "r²SCAN", "program": "dft", "energy_above_hull_meV_per_atom": 0, "magnetic_order": "none"}, "notes_on_the_results": {"notes": ["Every transition is moved up by 0.08 eV, which without the coupling would make the least direct gap 0.44 eV, as in HSE06. The coupling widens r²SCAN's least direct gap by 0.05 eV, to 0.41 eV, which the shift makes 0.49 eV. It widens r²SCAN's band gap by 0.03 eV, and the same change turns the 0.34 eV in HSE06 into 0.37 eV.", "Some polarisation reaches 1 per μm at 0.60 eV, and at 0.75 eV all of them do, a spread of 0.15 eV. By axis, it is first reached at 0.75 eV along a, 0.60 eV along b and 0.64 eV along c.", "Up to 7 eV, the mean ε₂, smoothed by 0.1 eV, has peaks of 16 at 1.5 eV and 2.2 at 5.8 eV.", "Light of 589 nm lies above the direct gap, so the index there is the real part of a complex one, which we haven't tested and which can change fast with the wavelength. The mean index doesn't rise from 656 nm to 486, where it is 2.84 and 1.87, so it has no Abbe number.", "Sunlight (AM1.5G) offers 67.2 mA/cm² above the band gap of 0.37 eV, of which a film 500 nm thick on a mirror, with no reflection at its front, absorbs 62.5 by direct transitions. With only the radiative loss of a perfect absorber with that gap, a film's efficiency would be 7.8%.", "Without the coupling, by the same functional and shift, absorption would reach 1 per μm at 0.75 eV, which is 0.41 eV above its band gap of 0.34 eV; the spread between polarisations would be 0.18 eV; at 589 nm the absorption would be 59 per μm and the index 2.32; a film's efficiency would be 5.8%.", "The onsets share the error of HSE06's gap. In our tests on 27 semiconductors to which it gave under 1 eV, HSE06 missed the measured gap by 0.2 eV on average.", "The remaining notes are on the crystal's structure and ground state.", "The ground state's band edges weren't searched for again with spin–orbit coupling, so its gap with that may be too wide.", "In r²SCAN, a gap as narrow as this crystal's is often half the real one, or less."]}, "run_times": {"this_property": ["r²SCAN single point (36 atoms, 36 k-points): 21 s on 16 vCPUs (Intel Xeon).", "HSE06 single point with band energies, 3 runs (36 atoms, 6 k-points): from 56 s (bands at 6 k-points) to 68 s (bands at 8 k-points) on 32 vCPUs, summing to 3.2 min.", "r²SCAN+SOC single point with band energies (36 atoms, 15 k-points, with a search for the band edges over many further k-points): 64 s on 16 vCPUs (AMD EPYC).", "r²SCAN+SOC ground state and band symmetries (36 atoms, 4×4×4 k-mesh): 28 min on 16 vCPUs (AMD EPYC).", "r²SCAN+SOC single point with independent-particle optics (36 atoms, 36 k-points, 288-point k-mesh for the optics, 816 bands): 32 min on 16 vCPUs (AMD EPYC).", "r²SCAN single point with independent-particle optics, 2 runs (36 atoms, 36 k-points, 408 bands): 2.5 min (k·p interpolation between the k-points) and 3.6 min (288-point k-mesh for the optics) on 16 vCPUs (AMD EPYC).", "Together these used 20 vCPU-hours."]}}